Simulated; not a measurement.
{"formula": "LaZr5", "space_group": "P-6m2", "property": "orbital make-up of the electronic states", "method": {"name": "r²SCAN, with Löwdin's projections of the states", "program": "our DFT code", "known_error": "In our tests on 61 crystals, our DFT code and VASP agreed within 0.05 eV on a centre and 1 point on a share nine times in ten, but another choice of orbitals often changes a share by 10 to 60% of itself, and typically moves a centre by 0.1 eV, or by 0.3 for an early metal's d and 0.7 for a metal's p."}, "notes": ["Our DFT code projects the states on free atoms' orbitals, made orthogonal by Löwdin's method, and our own script averages over energy, so counts and shares are approximate.", "A shell's centre is the mean energy of the middle 80% of its filled states, over all its element's atoms, and its marks are the means around their 10% and 90% points. Its count includes its share of the bonds, so a formally empty shell has one too.", "Energies are from the Fermi level, and states are counted down to −12 eV, or −17 for La 5d and Zr 4d. A shell may have gaps between its marks, so its centre is a mean and needn't be a level. Weight in a distant band can pull a mark far out, and the centre too.", "Densities of states are of both spins, and are converged to about 5%, except beside narrow peaks and in dips. Those at the Fermi level are averaged over about 0.1 eV, so beside a steep edge they take in its tail.", "The rest of the states lies in shells that aren't named, such as most elements' outer s, or in no orbital, as between the atoms. Most metals' empty p shells aren't projected on, so their neighbours' counts and shares take in part of that weight.", "The d shell of La is wide enough to take in part of the neighbours' states, so its weight in the filled states and at the Fermi level can be too high.", "The f shell of La is empty in the free atom, so its count is mixed in from other states, and its weight in the filled states and at the Fermi level depends much on the projection."], "structure": {"cell": {"a": 3.289, "c": 16.07}, "sites": [["La", "1a", 0, 0, 0], ["Zr", "1d", "1/3", "2/3", 0.5], ["Zr", "2g", 0, 0, 0.3403], ["Zr", "2h", "1/3", "2/3", 0.1848]], "relaxed_in": "r²SCAN", "starting_structure": "a calculated one from the Alexandria database"}, "values": {"filled_shells": {"La 5d": {"electrons_per_atom": 2.6, "centre_eV": -1.18, "lower_mark_eV": -3.3, "upper_mark_eV": -0.2}, "La 4f": {"electrons_per_atom": 0.2, "centre_eV": -0.65, "lower_mark_eV": -1.7, "upper_mark_eV": -0.1}, "Zr 4d": {"electrons_per_atom": 3.0, "centre_eV": -1.4, "lower_mark_eV": -2.6, "upper_mark_eV": -0.4}}, "states_at_the_fermi_level_per_eV_per_atom": 0.93, "mean_states_per_eV_per_atom_in_ranges_from_the_fermi_level": {"−1.5 to 0 eV": 1.29, "−0.3 to 0 eV": 1.2, "0 to 0.3 eV": 0.89, "0 to 1.5 eV": 1.56}, "shares_at_the_fermi_level_percent": {"Zr 4d": 66, "La 5d": 20, "La 4f": 3, "the rest": 11}, "states_at_the_fermi_level_per_eV_per_atom_of_its_element": {"La 5d": 1.12, "La 4f": 0.17, "Zr 4d": 0.74}}, "ground_state": {"method": "r²SCAN", "program": "our DFT code", "energy_above_hull_meV_per_atom": 96, "magnetic_order": "none"}, "notes_on_the_results": {"notes": ["Within 1.5 eV of the Fermi level the density of states, per eV and atom and averaged over about 0.1 eV, is highest (1.98) at +1.10 eV. Within 1.5 eV of the Fermi level it is lowest (0.78) at +0.10 eV."]}, "run_times": {"this_property": ["Our DFT code, r²SCAN single point with density of states (6 atoms, 432 k-points, 2,116-point k-mesh for the density of states): 46 s on 4 vCPUs (AMD EPYC)."]}}